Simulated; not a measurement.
{"conductor": "RuAl (CsCl type)", "boundary": "Σ3 (111)[1-10] symmetric tilt boundary", "disorientation_deg": 60.0, "guest": "W in place of Ru", "series": ["The resistance that guests add to the Σ3 (111)[1-10] symmetric tilt boundary of RuAl (CsCl type)", "The resistance that W adds to conductors' grain boundaries"], "method": "Landauer transmission at zero bias between two semi-infinite perfect crystals, from plane-wave PAW DFT in our DFT code, in r²SCAN, PBEsol and LAK (the meta-GGA of Lebeda, Aschebrock and Kümmel), all on one structure. The junction's potential comes from a slab of 54 atoms, with about 15 Å or more of each crystal, k-points that span 38 Å or more, a Gaussian smearing of 0.1 eV and no search for lower electronic states. Each crystal's potential comes from a bulk run of its own. The plane waves fade out smoothly around 450 eV in r²SCAN, 360 eV in PBEsol and 570 eV in LAK. The conductance per area, G, is averaged over the electrons' energies at 300 K, with the atoms at rest, and is summed over 1,566 inequivalent k-points in r²SCAN, which the program refined. With G₁ and G₂ the perfect crystals' ballistic conductances, the specific resistance is 1/G − (1/G₁ + 1/G₂)/2, a formula that takes the arriving electrons' directions to be randomised. 1 fΩ m² is 10⁻¹⁵ Ω m². Those sizes and methods are of the cell with 6.49 guests per nm². The clean boundary has the same cutoffs, in its own repeat.", "structure_found_by": "The clean boundary is flat, ordered and at 0 K. 1,140 trials on interatomic potentials, ranked by the learned potential PET-MAD, proposed its forms, at the crystal's own composition. r²SCAN relaxed the best in a periodic bicrystal, whose boundaries are about 12 Å apart, and this is the lowest that ended soundly, or the simplest that ties with it. It was then set between two perfect crystals at r²SCAN's lattice, which were held at the offset of that bicrystal's grains, and r²SCAN relaxed the 19 Å between them again, in a slab with about 7 Å or more of each. At 1.62 guests per nm², a learned potential proposed the guest's sites, r²SCAN relaxed 2 of them, and the lowest sound one was taken. Each denser cell starts from that site in a smaller repeat, with no new search, so it needn't be the lowest form at its coverage, and whether it would form wasn't calculated. Every cell was relaxed as a bicrystal with guests at one of its two boundaries, whose grains could part and slide, and then between perfect crystals as the clean one was. The guests are an ordered array, and not a random one. The dilute guest had no moment over 0.1 μB, so no cell has spin.", "tests": "On 15 ordered grain boundaries in 11 conductors, 25 Å of each crystal in the slab changed the resistance by at most 0.5%. Relaxing a region about 10 Å thicker around each of those boundaries changed its resistance by at most 2%. As a second code, SIESTA with TBtrans repeated 200 of our smaller ordered boundaries in PBEsol, on the same structures and by the same formula. Of those, 95 had a guest, and 183 were drawn at random. It gave no result on 2 more. Our DFT code's whole resistance differed from SIESTA's by a median 1.3%, and by at most 20%. In seven null tests, in which the guest was the host's own atom in a shaken supercell, the resistance came within 1.5% of the clean boundary's, and our margin for a real change is twice that. Without the refined run, what the guests add in the main method moved by a median 0.2% of the clean boundary's resistance, and by at most 3%, in 51 cells of 19 cases. A null test at copper's coherent twin was then 3.6% off, so without that run the margin is 7% at a boundary that reflects under a tenth.", "lab_check": "We found no usable measurement of what a known amount of an impurity adds to a boundary's resistance. On elemental metals' clean boundaries this method missed its lab check, as in earlier studies, since real polycrystals resisted up to several times as much.", "the_dilute_site": {"about": "In r²SCAN, PBEsol and RPBE, on r²SCAN's structures, scaled to each method's lattice, at a fixed length and at 0 K. A negative energy favours the boundary over the guest's lowest such site in the bulk. In 20 tests, twice the area moved such an energy by about 0.04 eV on average (3 to 6% of the mean size), and by 0.2 eV at most. The lab check above isn't of these energies.", "sort": "in place of Ru", "distance_from_the_boundary's_plane_A": 1.31, "segregation_energy_eV": {"r²SCAN": -0.8, "PBEsol": -0.8, "RPBE": -0.79}}, "by_coverage": [{"guests_per_nm2": 1.62, "guests'_spacing_along_their_rows_and_between_those_A": [8.4, 7.3], "doubts": ["Some of these results are doubtful; see the notes after them."], "results": {"r²SCAN": {"specific_resistance_fOhm_m2": 1.62, "conductance_per_fOhm_m2": 0.4266, "perfect_crystal's_ballistic_conductance_per_fOhm_m2": 1.39, "percent_of_channels_reflected": 69.3, "program's_estimate_of_the_k_sum's_error_in_the_conductance_percent": 0.6}, "PBEsol": {"specific_resistance_fOhm_m2": 1.6, "conductance_per_fOhm_m2": 0.4312, "perfect_crystal's_ballistic_conductance_per_fOhm_m2": 1.39, "percent_of_channels_reflected": 69.0, "program's_estimate_of_the_k_sum's_error_in_the_conductance_percent": 0.6}, "LAK": {"specific_resistance_fOhm_m2": 1.66, "conductance_per_fOhm_m2": 0.4195, "perfect_crystal's_ballistic_conductance_per_fOhm_m2": 1.39, "percent_of_channels_reflected": 69.7, "program's_estimate_of_the_k_sum's_error_in_the_conductance_percent": 0.5}}, "clean_boundary's_specific_resistance_fOhm_m2": {"r²SCAN": 1.5, "PBEsol": 1.5, "LAK": 1.53}, "added_resistance_fOhm_m2": {"r²SCAN": 0.12, "PBEsol": 0.1, "LAK": 0.13}, "added_as_percent_of_the_clean": {"r²SCAN": 8, "PBEsol": 7, "LAK": 9}, "agreement": "All 3 methods with a value have it raise the resistance, by 7% to 9%.", "in_r²SCAN": {"guest's_neighbours_within_1.25_times_its_shortest_bonds_A": {"Ru": [2.39, 2.57, 2.57, 2.57], "Al": [2.61, 2.7, 2.7, 2.7, 2.84, 2.84, 2.84]}, "widening_over_the_clean_boundary_A": 0.04, "grains'_slide_from_the_start_A": 0.0, "largest_change_in_a_distance_under_3.5_A_from_the_start_A": 0.02, "guest's_Bader_charge_e": -0.02}, "notes_on_the_results": {"doubts": ["In r²SCAN and PBEsol and LAK this cell or the clean one lacks the second, refined self-consistent run, so their difference is less sure."]}}, {"guests_per_nm2": 3.24, "guests'_spacing_along_their_rows_and_between_those_A": [4.2, 7.3], "doubts": ["Some of these results are doubtful; see the notes after them."], "results": {"r²SCAN": {"specific_resistance_fOhm_m2": 2.2, "conductance_per_fOhm_m2": 0.3419, "perfect_crystal's_ballistic_conductance_per_fOhm_m2": 1.39, "percent_of_channels_reflected": 75.3, "program's_estimate_of_the_k_sum's_error_in_the_conductance_percent": 0.8}, "PBEsol": {"specific_resistance_fOhm_m2": 2.07, "conductance_per_fOhm_m2": 0.3579, "perfect_crystal's_ballistic_conductance_per_fOhm_m2": 1.39, "percent_of_channels_reflected": 74.2, "program's_estimate_of_the_k_sum's_error_in_the_conductance_percent": 0.7}, "LAK": {"specific_resistance_fOhm_m2": 2.32, "conductance_per_fOhm_m2": 0.3286, "perfect_crystal's_ballistic_conductance_per_fOhm_m2": 1.39, "percent_of_channels_reflected": 76.3, "program's_estimate_of_the_k_sum's_error_in_the_conductance_percent": 0.8}}, "clean_boundary's_specific_resistance_fOhm_m2": {"r²SCAN": 1.5, "PBEsol": 1.5, "LAK": 1.53}, "added_resistance_fOhm_m2": {"r²SCAN": 0.7, "PBEsol": 0.57, "LAK": 0.79}, "added_as_percent_of_the_clean": {"r²SCAN": 47, "PBEsol": 38, "LAK": 52}, "agreement": "All 3 methods with a value have it raise the resistance, by 38% to 52%.", "in_r²SCAN": {"guest's_neighbours_within_1.25_times_its_shortest_bonds_A": {"Ru": [2.37, 2.61, 2.61, 2.77], "Al": [2.64, 2.67, 2.67, 2.67, 2.82, 2.82, 2.82]}, "widening_over_the_clean_boundary_A": 0.09, "grains'_slide_from_the_start_A": 0.03, "largest_change_in_a_distance_under_3.5_A_from_the_start_A": 0.19, "guest's_Bader_charge_e": -0.29}, "notes_on_the_results": {"doubts": ["In r²SCAN and PBEsol and LAK this cell or the clean one lacks the second, refined self-consistent run, so their difference is less sure."]}}, {"guests_per_nm2": 6.49, "guests'_spacing_along_their_rows_and_between_those_A": [4.2, 3.7], "doubts": ["Some of these results are doubtful; see the notes after them."], "results": {"r²SCAN": {"specific_resistance_fOhm_m2": 2.72, "conductance_per_fOhm_m2": 0.2903, "perfect_crystal's_ballistic_conductance_per_fOhm_m2": 1.39, "percent_of_channels_reflected": 79.1, "program's_estimate_of_the_k_sum's_error_in_the_conductance_percent": 0.9}, "PBEsol": {"specific_resistance_fOhm_m2": 2.35, "conductance_per_fOhm_m2": 0.3257, "perfect_crystal's_ballistic_conductance_per_fOhm_m2": 1.39, "percent_of_channels_reflected": 76.5, "program's_estimate_of_the_k_sum's_error_in_the_conductance_percent": 0.8}, "LAK": {"specific_resistance_fOhm_m2": 3.2, "conductance_per_fOhm_m2": 0.2554, "perfect_crystal's_ballistic_conductance_per_fOhm_m2": 1.39, "percent_of_channels_reflected": 81.6, "program's_estimate_of_the_k_sum's_error_in_the_conductance_percent": 0.9}}, "clean_boundary's_specific_resistance_fOhm_m2": {"r²SCAN": 1.5, "PBEsol": 1.5, "LAK": 1.53}, "added_resistance_fOhm_m2": {"r²SCAN": 1.22, "PBEsol": 0.85, "LAK": 1.67}, "added_as_percent_of_the_clean": {"r²SCAN": 81, "PBEsol": 57, "LAK": 109}, "agreement": "All 3 methods with a value have it raise the resistance, by 57% to 109%.", "in_r²SCAN": {"guest's_neighbours_within_1.25_times_its_shortest_bonds_A": {"Ru": [2.36, 2.69, 2.69, 2.69], "Al": [2.68, 2.68, 2.68, 2.76, 2.83, 2.83, 2.83]}, "widening_over_the_clean_boundary_A": 0.3, "grains'_slide_from_the_start_A": 0.0, "largest_change_in_a_distance_under_3.5_A_from_the_start_A": 0.25, "guest's_Bader_charge_e": -0.08}, "notes_on_the_results": {"doubts": ["In r²SCAN and PBEsol and LAK this cell or the clean one lacks the second, refined self-consistent run, so their difference is less sure."]}}], "the_boundary": {"about": "In r²SCAN, for the clean boundary in the periodic bicrystal. A bond joins unlike atoms within 3.23 Å. An atom is disturbed if its neighbours lie, as a root mean square, over a tenth of the shortest bond from their places in either grain.", "lattice_constants_A": [2.983, 2.983, 2.983], "energy_J_m2": 1.557, "excess_volume_A3_per_A2": 0.43, "repeat's_area_A2": 15.4, "the_boundary's_plane_is": "a mirror", "disturbed_atoms_per_nm2": 32.4, "net_bonds_missing_per_nm2": 13.0, "shortest_distances_A": {"bicrystal": {"Al–Al": 2.92, "Al–Ru": 2.49, "Ru–Ru": 2.32}, "bulk": {"Al–Al": 2.98, "Al–Ru": 2.58, "Ru–Ru": 2.98}}}, "structure_at_6.49_guests_per_nm2": {"guest's_place_among_the_atoms_between_counted_from_0": 8, "repeat_in_the_plane_A": [[4.2186, 0.0, 0.0], [2.1093, 3.6535, 0.0]], "lower_crystal": {"fills_the_heights_below_A": 4.053, "vectors_A": [[-2.1093, 3.6535, 0.0], [-4.2186, 0.0, 0.0], [-2.1093, 1.2178, 1.7223]], "atoms_A": [["Ru", 2.108, 0.004, 6.206], ["Al", 2.108, 0.004, 8.79]]}, "atoms_between_A": [["Ru", 2.108, 2.44, 4.478], ["Al", 4.217, 1.222, 5.343], ["Ru", 2.108, 0.004, 6.255], ["Al", 2.108, 2.439, 7.029], ["Ru", 4.217, 1.222, 7.995], ["Al", 2.108, 0.003, 8.723], ["Ru", 2.112, 2.437, 10.349], ["Al", 4.221, 1.219, 10.371], ["W", 2.112, 0.001, 11.484], ["Al", 2.112, 2.437, 12.927], ["Ru", 2.111, 0.003, 13.846], ["Al", 4.22, 1.221, 14.68], ["Ru", 2.111, 2.439, 15.427], ["Al", 2.11, 0.004, 16.498], ["Ru", 4.219, 1.222, 17.248], ["Al", 2.11, 2.44, 18.107], ["Ru", 2.11, 0.005, 19.019], ["Al", 4.219, 1.223, 19.838], ["Ru", 2.109, 2.442, 20.718], ["Al", 2.109, 0.007, 21.592]], "upper_crystal": {"fills_the_heights_above_A": 22.011, "vectors_A": [[2.1093, -3.6535, 0.0], [4.2186, 0.0, 0.0], [2.1093, -1.2178, 1.7223]], "atoms_A": [["Ru", 2.109, 0.007, 18.997], ["Al", 2.109, 0.007, 21.58]]}}, "run_times": ["r²SCAN relaxation between two leads, in our DFT code, 2 runs (36 to 37 atoms): 12 to 86 s each on 16 vCPUs (AMD EPYC, AMD EPYC 9755).", "r²SCAN relaxation of a bicrystal and its third vector, in our DFT code, 2 runs (112 atoms): 30 to 94 s each on 32 vCPUs (AMD EPYC, Intel Xeon).", "r²SCAN relaxation between two leads, in our DFT code, 2 runs (74 to 148 atoms): 89 to 200 s each on 32 vCPUs (AMD EPYC 9755).", "r²SCAN transmission in our DFT code, 2 runs (110 to 220 atoms): 610 to 3,825 s each on 32 vCPUs (AMD EPYC, AMD EPYC 9755).", "PBEsol transmission in our DFT code, 2 runs (110 to 220 atoms): 1,063 to 2,730 s each on 32 vCPUs (AMD EPYC 9755, Intel Xeon).", "LAK transmission in our DFT code, 2 runs (110 to 220 atoms): 1,418 to 4,962 s each on 32 vCPUs (AMD EPYC, Intel Xeon).", "r²SCAN transmission in our DFT code, 2 runs (54 to 55 atoms): 186 to 1,117 s each on 16 vCPUs (AMD EPYC 9755, Intel Xeon).", "PBEsol transmission in our DFT code, 2 runs (54 to 55 atoms): 139 to 865 s each on 16 vCPUs (Intel Xeon 6975P-C).", "LAK transmission in our DFT code, 2 runs (54 to 55 atoms): 338 to 1,286 s each on 16 vCPUs (AMD EPYC 9755, Intel Xeon).", "r²SCAN relaxation of a bicrystal and its third vector, in our DFT code, 4 runs (28 to 56 atoms): 13 to 269 s each on 16 vCPUs (Intel Xeon)."]}